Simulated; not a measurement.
{"formula": "RbTlCeF6", "space_group": "P4_2nm", "property": "relaxed structure and formation energy", "method": {"name": "r²SCAN", "program": "our DFT code", "known_error": "On oxides and halides in our tests, it missed measured formation enthalpies by 0.07 eV per atom and volumes by 1% on average. Its competing phases and elements may have used any of our builds. Put on one zero, their energies agreed within 0.13 meV per atom in nine of ten, but about one magnetic run in fifty ended in another state."}, "notes": ["A learned potential took the relaxation's first steps, and DFT finished it. No distortion of lower symmetry was looked for, except any that an order of spins or orbitals brings, so the crystal may be unstable against one.", "The values with spin–orbit coupling rest on a further run, with no atom moved. All the others leave it out. In our tests on six compounds, our DFT code and VASP differed by 0.01 eV per atom on average in the coupling's effect on the formation energy.", "The hull is built from a list of measured and predicted phases of these elements, in the same method. Most of those were relaxed by a learned potential and then loosely by DFT, which in a few left the potential's cell as it was.", "Without spin–orbit coupling, which lowers free atoms of Tl, Pb, Bi and Po, the cohesive energy is too high.", "A label such as F1 counts that element's sites, in the structure's order.", "The formation energy is relative to bcc Rb, hcp Tl, fcc Ce and F₂ molecules.", "Our list of phases has no other structure of this formula, so none was compared.", "Without spin–orbit coupling, the gap in r²SCAN of a halide of Tl or Pb is typically about 10% too narrow."], "values": {"formation_energy_eV_per_atom": -3.313, "energy_above_hull_meV_per_atom": 59, "cohesive_energy_eV_per_atom": 4.66, "band_gap_eV": 2.25, "gap_is_direct": true, "least_direct_gap_eV": 2.25, "density_g_per_cm3": 4.34, "volume_Å3_per_atom": 23.12, "magnetic_order": "none", "formation_energy_with_spin_orbit_eV_per_atom": -3.294, "band_gap_with_spin_orbit_eV": 2.16, "least_direct_gap_with_spin_orbit_eV": 2.16, "dimensions_of_bonding": 3, "is_polar": true, "nearest_neighbours_Å": {"Ce–F": 2.16, "Tl–F": 2.7, "Rb–F": 2.72}, "neighbours": {"Rb": "6 F (2 at 2.72, 2 at 2.84 and 2 at 2.86 Å) [RbF₆ octahedron, angles 61 to 106°]", "Tl": "6 F (2 at 2.70, 2 at 2.76 and 2 at 2.90 Å)", "Ce": "6 F (2 at 2.16, 2 at 2.17 and 2 at 2.18 Å) [CeF₆ octahedron, angles 83 to 96°]", "F1": "1 Ce at 2.16 Å, 1 Rb at 2.72 Å and 1 Tl at 2.90 Å", "F2": "1 Ce at 2.17 Å, 1 Tl at 2.70 Å and 1 Rb at 2.86 Å", "F3": "1 Ce at 2.18 Å, 1 Tl at 2.76 Å and 1 Rb at 2.84 Å"}, "lowest_mixture_of_other_formulas": [{"formula": "Rb2CeF6", "space_group": "C2/c", "share_of_atoms": 0.5, "formation_energy_eV_per_atom": -3.639, "structure_is_by_analogy": true}, {"formula": "Tl3CeF7", "space_group": "Cm", "share_of_atoms": 0.306, "formation_energy_eV_per_atom": -2.885, "structure_is_from": "Alexandria"}, {"formula": "TlCeF5", "space_group": "P2_1/c", "share_of_atoms": 0.194, "formation_energy_eV_per_atom": -3.451, "structure_is_from": "the Materials Project"}], "energy_above_that_mixture_meV_per_atom": 59}, "structure": {"cell": {"a": 5.833, "c": 12.234}, "sites": [["Rb", "2a", 0, 0, 0], ["Tl", "2a", 0, 0, 0.328], ["Ce", "2a", 0, 0, 0.6661], ["F", "4c", 0.174, 0.174, 0.534], ["F", "4c", 0.1762, 0.1762, 0.7982], ["F", "4c", 0.236, 0.236, 0.1686]], "relaxed_in": "r²SCAN", "before_relaxation": {"source": "a calculated one from the Alexandria database", "space_group": "P4_2nm", "cell": {"a": 5.915, "c": 12.318}, "sites": [["Rb", "2a", 0, 0, 0], ["Tl", "2a", 0, 0, 0.3277], ["Ce", "2a", 0, 0, 0.6655], ["F", "4c", 0.1737, 0.1737, 0.5337], ["F", "4c", 0.1757, 0.1757, 0.797], ["F", "4c", 0.2386, 0.2386, 0.1676]]}}, "notes_on_the_results": {"notes": ["Through its 6 F, Tl shares an edge with 1 Ce, and corners with 4 Ce. Through its 6 F, Ce shares an edge with 1 Tl, and corners with 4 Tl. That count leaves out Rb.", "No moments survive from a start with parallel spins.", "The band gap is direct, at a point near k = (0.33, 0.33, 0.5). The conduction bands are as low at A, to within 0.01 eV. Here k is in the reciprocal axes of the conventional cell."]}, "run_times": {"relaxation_and_ground_state": ["The learned potential PET-MAD, first guess at the structure, which DFT may not use (18 atoms): 16 s on 4 vCPUs (AMD EPYC).", "Our DFT code, r²SCAN single point, 3 runs (18 atoms): from 9 s (16 k-points) to 24 s (32 k-points, spin-polarised) on 4 vCPUs (Intel Xeon), summing to 52 s.", "Our DFT code, r²SCAN relaxation (18 atoms, 32 k-points, 5 steps): 23 s on 4 vCPUs (Intel Xeon).", "Our DFT code, r²SCAN single point with band energies, 3 runs (18 atoms, 32 k-points): from 16 s (bands at 7 k-points) to 30 s (bands at 26 k-points) on 4 vCPUs (Intel Xeon), summing to 63 s.", "Our DFT code, r²SCAN+SOC single point with band energies (18 atoms, 16 k-points, bands at 11 k-points): 18 s on 16 vCPUs (AMD EPYC).", "Together these used 15 vCPU-minutes."]}}